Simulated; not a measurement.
{"material": "Ca on ZnO(10-10)", "family": "contacts to zinc oxide and gallium oxide", "design": {"semiconductor": "ZnO", "face": "(10-10)", "contact": "Ca"}, "name": "Ca on ZnO(10-10)", "semiconductor": "ZnO", "semiconductor_face": "(10-10)", "contact": "Ca", "contact_structure": "fcc", "contact_space_group": "Fm-3m", "spin": "none, so any magnetic order is left out", "terminating_element": null, "segregated_element": null, "method": "Periodic cells of alternating semiconductor and contact, each with two interfaces and its own orientation of the contact, which takes the strain. The learned potential PET-MAD chose each cell's endings and arrangement. Our DFT code then relaxed all but the semiconductor's middle in r²SCAN (PAW, 480 eV). A barrier joins r²SCAN's Fermi level to the bulk's HSE06 band edges through the electrostatic potential in that middle, with spin–orbit coupling in the valence edge. It and the interface energy are means of the cell's two interfaces. The interface energy is against the bulk semiconductor and the strained contact, whose strain energy is the learned potential's, at the chemical potentials given, which are in the middle of any range that is left free, and against the pure element for any added atoms. That with no reservoir has each cell at the potentials that favour it least, of those that the two crystals allow. A relaxation has settled once its forces are under 0.12 eV/Å and the next step promises under 0.03 eV, or once they are under 0.35 eV/Å and two steps have gained under 0.03 eV.", "check_against_measurements": {"summary": "This method failed its comparison with measurements on such contacts. Against published electron barriers of 28 contacts on ZnO and β-Ga₂O₃, it was 0.57 eV off (root mean square), and 0.28 eV too low on average. The difference between two contacts was 0.75 eV off, which is worse than the 0.25 eV of predicting none, as it makes barriers vary with the metal far more than measured ones do. Compounds and interface energies are unchecked. That comparison came before the search was made to favour stoichiometric faces, and a rerun of most of its cases was still worse than predicting none. The calculated gaps of ZnO and β-Ga₂O₃ are only 2.50 and 4.19 eV, against a measured 3.35 (as quoted in Allen's thesis, University of Canterbury, 2008) and 4.88 (as quoted by Mock et al., Physical Review B 96, 245205, 2017), so hole barriers are probably too low. So these values are this method's, and aren't known to be a real contact's.", "properties": {}}, "notes": ["every interface is clean and at 0 K; the search lets the outer 3 to 4 Å of each crystal mix, which for a reactive metal can take up most or all of the contact, as that may be only 11 Å thick", "the search is short and can miss the lowest arrangement, and the barriers have no image lowering or band bending", "the k-mesh is shifted to leave out the zone's centre, so states at a band's very edge aren't sampled; a negative barrier means that the Fermi level lies in the band, and its size is rough", "VASP supplied the band edges' small steps from the k-mesh to the true extrema, and the spin–orbit shift", "in choosing the cells, any more or less O than a stoichiometric face has was priced at whichever end of the semiconductor's range of chemical potentials favours it least"], "caution": "Some of these results are doubtful; see the notes after them.", "electron_barrier_eV": -0.54, "hole_barrier_eV": 3.04, "hse06_band_gap_eV": 2.5, "interface_energy_J_per_m2": -4.63, "interface_energy_with_no_reservoir_J_per_m2": -3.47, "values_are": "means over the cells", "cells_without_a_result": 0, "barrier_standard_error_eV": 0.27, "barrier_standard_error_is": "from the 0.27 eV by which such a contact's cells usually scatter", "chemical_potentials_against_the_elements_eV": {"Zn": -1.64, "O": -1.64, "Ca": 0.0}, "cells": [{"contact_face": "(111)", "contact_strains_percent": [6.2, -5.0], "area_angstrom2": 67.7, "formula": "Ca26O66Zn60", "electron_barrier_eV": -0.54, "hole_barrier_eV": 3.04, "interface_energy_J_per_m2": -4.63, "rough_electron_barriers_at_the_semiconductors_upper_and_lower_faces_from_the_field_in_its_middle_eV": [-0.74, -0.34], "k_mesh": [4, 4, 1], "largest_force_eV_per_angstrom": 0.092, "relaxation_settled": true, "thickest_mixed_layer_angstrom": 5.2, "contact_atoms": 26, "contact_atoms_over_3.6_angstrom_from_the_semiconductors": 2, "structure_from_the_learned_potential": {"lattice_angstrom": [[-6.478, 0.0, 0.0], [-3.239, -10.451, 0.0], [0.353, 4.421, 35.681]], "species": ["O", "O", "O", "O", "Zn", "O", "O", "Ca", "Ca", "Ca", "Ca", "Zn", "O", "Zn", "Ca", "O", "O", "O", "O", "Zn", "Zn", "O", "Zn", "O", "Zn", "Zn", "Zn", "Zn", "Zn", "Zn", "O", "O", "O", "O", "Zn", "O", "O", "O", "O", "Zn", "Zn", "Zn", "Zn", "Zn", "O", "Zn", "O", "Zn", "O", "Zn", "O", "Zn", "O", "Zn", "O", "Zn", "O", "Zn", "O", "Zn", "O", "Zn", "O", "Zn", "O", "Zn", "O", "Zn", "O", "Zn", "O", "Zn", "O", "Zn", "O", "Zn", "O", "Zn", "O", "Zn", "O", "Zn", "O", "Zn", "O", "Zn", "O", "Zn", "O", "Zn", "O", "Zn", "O", "Zn", "O", "Zn", "O", "Zn", "O", "Zn", "O", "Zn", "O", "Zn", "O", "Zn", "O", "Zn", "Zn", "Zn", "Zn", "O", "O", "O", "O", "Zn", "Zn", "O", "O", "Zn", "O", "O", "Zn", "Ca", "Ca", "Ca", "O", "O", "Ca", "Zn", "Ca", "Ca", "Zn", "Zn", "O", "O", "O", "Ca", "Ca", "Ca", "Ca", "Ca", "Ca", "Ca", "Ca", "Ca", "Ca", "Ca", "Ca", "Ca", "Ca", "Ca"], "cartesian_positions_angstrom": [[-7.275, -0.84, -15.752], [-3.94, -7.148, -15.302], [-2.326, -3.026, -14.085], [-7.525, -5.9, -13.556], [-6.976, -9.866, -13.176], [-5.928, -2.77, -12.973], [-8.976, -9.428, -12.785], [-8.792, -7.266, -12.158], [-6.498, -0.893, -11.913], [-7.559, -4.122, -12.164], [-3.828, -2.766, -12.308], [-5.424, -8.444, -11.976], [-3.357, -5.022, -12.108], [-2.753, -0.338, -10.951], [-4.719, -5.464, -10.41], [-1.753, -2.188, -10.609], [-4.9, -1.838, -10.28], [-4.717, -7.646, -10.321], [-8.145, -7.129, -10.049], [-8.37, -10.435, -9.466], [-1.928, -5.282, -9.485], [-6.599, -4.565, -9.599], [-6.569, -2.598, -9.379], [-6.506, -9.912, -9.259], [-6.475, -7.942, -9.329], [-3.176, -8.312, -9.204], [-3.159, -2.904, -9.251], [-6.516, 0.03, -7.474], [-3.292, -5.202, -7.506], [-6.476, -5.243, -7.452], [-6.515, -1.993, -7.524], [-6.457, -7.208, -7.51], [-3.263, -7.223, -7.514], [-3.229, -2.029, -7.51], [-3.195, -0.057, -7.366], [-4.877, -4.592, -6.566], [-4.839, -9.821, -6.509], [-1.625, -4.626, -6.557], [-8.082, -9.838, -6.52], [-4.882, -2.596, -6.551], [-4.856, -7.834, -6.517], [-8.102, -7.842, -6.544], [-1.62, -2.644, -6.509], [-1.62, -5.235, -4.645], [-8.095, -7.209, -4.692], [-4.86, -5.216, -4.649], [-4.86, -7.191, -4.677], [-8.098, -10.453, -4.639], [-4.859, -1.988, -4.699], [-4.857, -10.454, -4.624], [-1.62, -1.982, -4.685], [-3.239, -7.831, -3.74], [-3.239, -9.811, -3.74], [-6.478, -7.831, -3.74], [-6.478, -9.811, -3.74], [-6.478, -2.605, -3.74], [-6.478, -4.585, -3.74], [-3.239, -2.605, -3.74], [-3.239, -4.585, -3.74], [-6.478, -5.218, -1.87], [-6.478, -7.198, -1.87], [-3.239, -5.218, -1.87], [-3.239, -7.198, -1.87], [-6.478, -10.444, -1.87], [-3.239, -1.973, -1.87], [-3.239, -10.444, -1.87], [-6.478, -1.973, -1.87], [-8.097, -7.831, -0.935], [-8.097, -9.811, -0.935], [-4.858, -7.831, -0.935], [-4.858, -9.811, -0.935], [-4.858, -2.605, -0.935], [-4.858, -4.585, -0.935], [-1.619, -2.605, -0.935], [-1.619, -4.585, -0.935], [-4.858, -5.218, 0.935], [-4.858, -7.198, 0.935], [-1.619, -5.218, 0.935], [-8.097, -7.198, 0.935], [-4.858, -10.444, 0.935], [-1.619, -1.973, 0.935], [-8.097, -10.444, 0.935], [-4.858, -1.973, 0.935], [-6.478, -7.831, 1.87], [-6.478, -9.811, 1.87], [-3.239, -7.831, 1.87], [-3.239, -9.811, 1.87], [-3.239, -2.605, 1.87], [-3.239, -4.585, 1.87], [-6.478, -2.605, 1.87], [-6.478, -4.585, 1.87], [-3.239, -5.218, 3.74], [-3.239, -7.198, 3.74], [-6.478, -5.218, 3.74], [-6.478, -7.198, 3.74], [-3.239, -10.444, 3.74], [-6.478, -1.973, 3.74], [-6.478, -10.444, 3.74], [-3.239, -1.973, 3.74], [-4.844, -7.902, 4.612], [-4.857, -9.882, 4.772], [-8.111, -7.79, 4.644], [-8.09, -9.784, 4.701], [-1.633, -2.643, 4.605], [-1.609, -4.619, 4.721], [-4.842, -2.562, 4.65], [-4.863, -4.534, 4.614], [-4.937, -5.322, 6.339], [-4.936, 0.047, 6.496], [-1.571, -0.14, 6.596], [-8.018, -5.21, 6.591], [-4.903, -7.297, 6.517], [-1.689, -2.125, 6.57], [-8.138, -7.233, 6.601], [-4.784, -1.967, 6.607], [-6.453, -2.774, 7.091], [-6.529, -8.093, 7.121], [-3.315, -4.92, 7.42], [-6.379, -4.637, 7.533], [-3.209, -2.902, 7.539], [-6.424, -9.919, 7.732], [-3.191, -10.219, 7.761], [-3.253, -7.136, 7.697], [-4.788, -0.761, 9.186], [-4.576, -9.358, 9.282], [-4.86, -4.866, 9.269], [-3.808, -2.752, 9.382], [-4.025, -7.165, 9.428], [-2.753, -2.72, 11.357], [-6.066, -2.599, 11.655], [-3.253, -7.002, 11.533], [-6.704, -9.059, 12.271], [-6.482, -0.145, 12.034], [-6.401, -5.043, 12.11], [-3.068, -2.857, 13.607], [-3.16, -6.822, 13.759], [-6.475, -8.841, 14.468], [-4.102, -8.722, 14.458], [-7.553, -6.732, 14.445], [-4.062, -4.79, 14.228], [-1.041, -2.754, 14.336], [-4.201, -1.14, 14.328], [-6.662, -0.657, 17.432], [-6.718, -9.116, 16.76], [-3.258, -6.849, 17.8], [-6.579, -4.668, 17.493], [-3.374, -2.589, 18.173], [-5.808, -2.687, 20.939], [-2.593, -0.764, 21.168], [-9.579, -8.907, 20.694], [-5.82, -7.338, 20.3], [-2.93, -4.898, 20.834]]}, "structure_relaxed_in_r2scan": {"lattice_angstrom": [[-6.478, 0.0, 0.0], [-3.239, -10.451, 0.0], [0.299, 4.347, 35.733]], "species": ["O", "O", "O", "O", "Zn", "O", "O", "Ca", "Ca", "Ca", "Ca", "Zn", "O", "Zn", "Ca", "O", "O", "O", "O", "Zn", "Zn", "O", "Zn", "O", "Zn", "Zn", "Zn", "Zn", "Zn", "Zn", "O", "O", "O", "O", "Zn", "O", "O", "O", "O", "Zn", "Zn", "Zn", "Zn", "Zn", "O", "Zn", "O", "Zn", "O", "Zn", "O", "Zn", "O", "Zn", "O", "Zn", "O", "Zn", "O", "Zn", "O", "Zn", "O", "Zn", "O", "Zn", "O", "Zn", "O", "Zn", "O", "Zn", "O", "Zn", "O", "Zn", "O", "Zn", "O", "Zn", "O", "Zn", "O", "Zn", "O", "Zn", "O", "Zn", "O", "Zn", "O", "Zn", "O", "Zn", "O", "Zn", "O", "Zn", "O", "Zn", "O", "Zn", "O", "Zn", "O", "Zn", "O", "Zn", "Zn", "Zn", "Zn", "O", "O", "O", "O", "Zn", "Zn", "O", "O", "Zn", "O", "O", "Zn", "Ca", "Ca", "Ca", "O", "O", "Ca", "Zn", "Ca", "Ca", "Zn", "Zn", "O", "O", "O", "Ca", "Ca", "Ca", "Ca", "Ca", "Ca", "Ca", "Ca", "Ca", "Ca", "Ca", "Ca", "Ca", "Ca", "Ca"], "cartesian_positions_angstrom": [[-7.176, -0.814, -15.723], [-3.834, -7.1, -15.295], [-2.223, -2.992, -14.043], [-7.452, -5.888, -13.551], [-7.007, -9.956, -13.204], [-5.867, -2.809, -12.968], [-9.004, -9.393, -12.819], [-8.717, -7.244, -12.208], [-6.496, -0.9, -12.022], [-7.563, -4.071, -12.229], [-3.784, -2.723, -12.332], [-5.321, -8.533, -12.01], [-3.28, -5.007, -12.084], [-2.644, -0.284, -10.88], [-4.823, -5.504, -10.599], [-1.739, -2.174, -10.6], [-4.879, -1.89, -10.25], [-4.732, -7.656, -10.279], [-8.149, -7.131, -10.056], [-8.393, -10.477, -9.512], [-2.011, -5.272, -9.552], [-6.632, -4.59, -9.565], [-6.585, -2.612, -9.404], [-6.559, -9.923, -9.229], [-6.483, -7.955, -9.331], [-3.168, -8.291, -9.223], [-3.182, -2.868, -9.281], [-6.511, 0.041, -7.474], [-3.291, -5.229, -7.482], [-6.492, -5.238, -7.52], [-6.525, -1.977, -7.546], [-6.47, -7.205, -7.511], [-3.258, -7.236, -7.498], [-3.243, -2.046, -7.512], [-3.206, -0.073, -7.362], [-4.896, -4.594, -6.591], [-4.843, -9.82, -6.521], [-1.626, -4.625, -6.566], [-8.096, -9.84, -6.516], [-4.9, -2.6, -6.562], [-4.871, -7.827, -6.524], [-8.097, -7.844, -6.542], [-1.625, -2.645, -6.524], [-1.617, -5.231, -4.654], [-8.096, -7.206, -4.692], [-4.862, -5.212, -4.662], [-4.86, -7.188, -4.68], [-8.099, -10.455, -4.636], [-4.861, -1.989, -4.708], [-4.854, -10.453, -4.629], [-1.62, -1.981, -4.694], [-3.239, -7.831, -3.74], [-3.239, -9.811, -3.74], [-6.478, -7.831, -3.74], [-6.478, -9.811, -3.74], [-6.478, -2.605, -3.74], [-6.478, -4.585, -3.74], [-3.239, -2.605, -3.74], [-3.239, -4.585, -3.74], [-6.478, -5.218, -1.87], [-6.478, -7.198, -1.87], [-3.239, -5.218, -1.87], [-3.239, -7.198, -1.87], [-6.478, -10.444, -1.87], [-3.239, -1.973, -1.87], [-3.239, -10.444, -1.87], [-6.478, -1.973, -1.87], [-8.097, -7.831, -0.935], [-8.097, -9.811, -0.935], [-4.858, -7.831, -0.935], [-4.858, -9.811, -0.935], [-4.858, -2.605, -0.935], [-4.858, -4.585, -0.935], [-1.619, -2.605, -0.935], [-1.619, -4.585, -0.935], [-4.858, -5.218, 0.935], [-4.858, -7.198, 0.935], [-1.619, -5.218, 0.935], [-8.097, -7.198, 0.935], [-4.858, -10.444, 0.935], [-1.619, -1.973, 0.935], [-8.097, -10.444, 0.935], [-4.858, -1.973, 0.935], [-6.478, -7.831, 1.87], [-6.478, -9.811, 1.87], [-3.239, -7.831, 1.87], [-3.239, -9.811, 1.87], [-3.239, -2.605, 1.87], [-3.239, -4.585, 1.87], [-6.478, -2.605, 1.87], [-6.478, -4.585, 1.87], [-3.239, -5.218, 3.74], [-3.239, -7.198, 3.74], [-6.478, -5.218, 3.74], [-6.478, -7.198, 3.74], [-3.239, -10.444, 3.74], [-6.478, -1.973, 3.74], [-6.478, -10.444, 3.74], [-3.239, -1.973, 3.74], [-4.842, -7.896, 4.64], [-4.856, -9.88, 4.766], [-8.114, -7.789, 4.665], [-8.089, -9.784, 4.699], [-1.635, -2.638, 4.631], [-1.611, -4.616, 4.717], [-4.842, -2.558, 4.675], [-4.861, -4.532, 4.608], [-4.945, -5.295, 6.352], [-4.915, 0.045, 6.505], [-1.589, -0.136, 6.604], [-8.012, -5.189, 6.608], [-4.907, -7.278, 6.533], [-1.699, -2.125, 6.588], [-8.134, -7.216, 6.612], [-4.794, -1.972, 6.615], [-6.468, -2.712, 7.223], [-6.532, -8.047, 7.211], [-3.319, -4.904, 7.438], [-6.379, -4.608, 7.542], [-3.219, -2.89, 7.567], [-6.418, -9.906, 7.747], [-3.188, -10.251, 7.749], [-3.251, -7.09, 7.704], [-4.766, -0.725, 9.206], [-4.538, -9.36, 9.282], [-4.881, -4.867, 9.299], [-3.847, -2.739, 9.392], [-4.032, -7.163, 9.43], [-2.694, -2.727, 11.302], [-6.041, -2.665, 11.696], [-3.116, -6.946, 11.461], [-6.714, -8.926, 12.207], [-6.396, -0.147, 11.94], [-6.68, -5.099, 12.059], [-3.115, -2.768, 13.55], [-3.168, -6.854, 13.735], [-6.498, -8.92, 14.425], [-4.13, -8.72, 14.365], [-7.592, -6.781, 14.485], [-4.06, -4.771, 14.015], [-1.114, -2.711, 14.334], [-4.213, -1.028, 14.225], [-6.609, -0.607, 17.462], [-6.636, -9.145, 16.718], [-3.283, -6.865, 17.857], [-6.533, -4.643, 17.402], [-3.353, -2.544, 18.244], [-5.743, -2.694, 20.992], [-2.571, -0.797, 21.182], [-9.529, -8.968, 20.713], [-5.775, -7.443, 20.291], [-2.855, -4.925, 20.777]]}}], "notes_on_the_results": {"notes": ["in cell 1 one or more of the contact's atoms have at least four O neighbours, as in their oxide, which the mixed layer's thickness can miss; the barrier is that of this reacted interface", "in cell 1 the two interfaces together hold much more O than the semiconductor's formula gives, as the search could add and remove atoms; a real contact with less O to draw on could have another barrier", "at electron barriers under 0.37 eV the Fermi level is inside r²SCAN's own conduction band, whose electrons may hold the barrier up", "in its cell the two crystals have mixed, so the interface isn't abrupt: the barrier there is that of the mixed layer found, and not of the contact's own crystal and face, and the interface energy includes the heat of that reaction, as far as this thin cell and short search let it go", "the search could add or remove atoms at the chemical potentials given, as if from a reservoir, and the interface energy includes what that gained; had the two crystals been their only source, with pure elements left over, the same cells would give −3.47 J/m², or less if those elements reacted in turn"]}, "run_times": ["structure search with the learned potential PET-MAD (152 atoms): 787 s on 16 vCPUs (AMD EPYC).", "r²SCAN relaxation in our DFT code (152 atoms): 183 s on 16 vCPUs (AMD EPYC).", "r²SCAN single point in our DFT code (152 atoms): 530 s on 16 vCPUs (AMD EPYC)."]}